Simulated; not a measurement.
{"formula": "Rb2AuNpO6", "space_group": "I4/mmm", "property": "band gap", "method": {"name": "HSE06, without phonons or spin–orbit coupling, but for the values that name the coupling", "program": "dft", "known_error": "In our three tests on gaps that end in an empty f level, HSE06 without spin–orbit coupling lay 0 to 1.1 eV above the measured optical gap."}, "notes": ["The change that spin–orbit coupling makes to the gap is from HSE06 made self-consistent with it.", "Coordinates of k are in the reciprocal axes of the conventional cell."], "structure": {"cell": {"a": 5.761, "c": 9.951}, "sites": [["Rb", "4d", 0, 0.5, 0.25], ["Au", "2a", 0, 0, 0], ["Np", "2b", 0, 0, 0.5], ["O", "4e", 0, 0, 0.3143], ["O", "8h", 0.2426, 0.2426, 0]], "relaxed_in": "r²SCAN", "starting_structure": "a calculated one from the Alexandria database"}, "values": {"band_gap_eV": 2.25, "gap_type": "indirect, but nearly direct", "valence_top_at": "zone-boundary point k = (0.5, 0.5, 0)", "conduction_bottom_at": "Γ", "least_direct_gap_eV": 2.26, "least_direct_gap_at": "zone-boundary point k = (0.5, 0.5, 0)", "band_gap_with_spin_orbit_eV": 1.95, "gap_type_with_spin_orbit": "direct, or nearly so", "least_direct_gap_with_spin_orbit_eV": 1.95}, "ground_state": {"method": "r²SCAN", "program": "dft", "energy_above_hull_meV_per_atom": 21, "band_gap_eV": 0.78, "band_gap_with_spin_orbit_eV": 0.64, "magnetic_order": "none"}, "notes_on_the_results": {"notes": ["The coupling changes the ground state's gap by at most a third, and on average narrows its direct gaps by under a third of the least one, so the bands are taken not to be inverted by it."]}, "run_times": {"this_property": ["HSE06 single point with band energies (10 atoms, 5×5×5 k-mesh, bands at 4 k-points): 2.0 min on 16 vCPUs (Intel Xeon).", "HSE06+SOC single point with band energies (10 atoms, 5×5×5 k-mesh, bands at 1 k-point): 11 min on 16 vCPUs (Intel Xeon).", "Together these used 3.4 vCPU-hours."]}}